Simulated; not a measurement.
{"formula": "V7O13", "space_group": "P-1", "property": "lattice thermal conductivity", "of": {"temperature_K": 300}, "method": {"name": "harmonic phonons by finite displacements in r²SCAN+U", "program": "Our DFT code for the forces and phonopy 4.13 for the interpolation, with our own scripts for the force constants and sums", "known_error": "In our tests of r²SCAN, 11 of 136 crystals with a measured structure had an imaginary mode, and in 7 crystals whose lowest mode was at 20i to 73i cm⁻¹, VASP's lay within 9 cm⁻¹ of it."}, "notes": ["The electrons are smeared by 0.15 eV, which weakens any anomaly that comes from the Fermi surface.", "r²SCAN can invent an imaginary mode in a magnetic metal: in our test it gave a stable ferromagnet (hcp Co) a large one, in two programs.", "The k-points can move a metal's low modes far: in our tests a denser mesh raised one by half in one metal, and made a large imaginary one real in another.", "The spectrum is that of this magnetic state, and weak moments that the real metal lacks could hide an instability.", "Wavevectors q are in the reciprocal axes of the conventional cell.", "The remaining notes are on the crystal's structure and ground state.", "r²SCAN+U can choose the wrong magnetic order, or give one to a crystal that really has none."], "caution": "Some of these results are doubtful; see the notes after them.", "structure": {"cell": {"a": 5.463, "b": 6.952, "c": 11.217, "alpha": 83.02, "beta": 90.13, "gamma": 72.36}, "sites": [["V", "1a", 0, 0, 0], ["V", "1c", 0, 0.5, 0], ["V", "2i", 0.207, 0.2818, 0.5602], ["V", "2i", 0.2165, 0.7816, 0.5532], ["V", "2i", 0.2013, 0.9949, 0.2946], ["V", "2i", 0.1967, 0.4869, 0.2854], ["V", "2i", 0.4102, 0.2532, 0.8591], ["V", "2i", 0.3901, 0.7603, 0.8522], ["O", "2i", 0.032, 0.4238, 0.8309], ["O", "2i", 0.0531, 0.5674, 0.5925], ["O", "2i", 0.1134, 0.7319, 0.9478], ["O", "2i", 0.1258, 0.7365, 0.3779], ["O", "2i", 0.1599, 0.8551, 0.7085], ["O", "2i", 0.1943, 0.0546, 0.4749], ["O", "2i", 0.2383, 0.9084, 0.137], ["O", "2i", 0.2859, 0.0313, 0.8968], ["O", "2i", 0.3257, 0.2152, 0.2508], ["O", "2i", 0.3642, 0.3299, 0.0141], ["O", "2i", 0.4213, 0.1881, 0.6794], ["O", "2i", 0.4575, 0.3376, 0.4449], ["O", "2i", 0.5075, 0.4871, 0.796]], "relaxed_in": "r²SCAN+U (U = 1 eV on V)", "starting_structure": "a calculated one from the Materials Project"}, "values": {"conductivity_W_per_m_K": null}, "ground_state": {"method": "r²SCAN+U", "program": "our DFT code", "energy_above_hull_meV_per_atom": 4, "magnetic_order": "ferromagnetic"}, "notes_on_the_results": {"notes": ["No conductivity was calculated, since the Boltzmann equation needs every phonon to be real.", "The imaginary modes weren't calculated again with more k-points, although too few can make one where the bands are steep.", "There are imaginary modes at 8 of the 8 wavevectors that were calculated. The lowest calculated mode is 240i cm⁻¹ at q = (0, 1/2, 1/2). It has 52% of its kinetic energy on V and 48% on O. O moves furthest. So the crystal, as calculated, would distort at 0 K, unless zero-point motion prevents it. Heat can make such a structure stable, which harmonic phonons can't show.", "The remaining notes are on the crystal's structure and ground state.", "The crystal comes out as a metal with its U, which suits insulators: a U favours moments, and an order of charges or orbitals that would open a gap can be missed."]}, "run_times": {"this_property": ["Our DFT code, r²SCAN+U single point, 330 runs (spin-polarised): from 75 s (40 atoms, 128 k-points) to 36 min (80 atoms, 64 k-points) on 16 vCPUs, summing to 47 h.", "Our DFT code, r²SCAN+U single point, 226 runs (spin-polarised): from 9 s (40 atoms, 128 k-points) to 18 s (80 atoms, 64 k-points) on one H100 GPU, summing to 53 min.", "phonopy, phonon spectrum and thermal properties from given force constants (40 atoms): 8 s on 4 vCPUs (AMD EPYC).", "phonopy, phonon density of states from given force constants (40 atoms): 1 s on 4 vCPUs (AMD EPYC).", "Together these used 752 vCPU-hours and 53 min of an H100."]}}